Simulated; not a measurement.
{"formula": "Rb3Na2MgF9", "space_group": "P-3m1", "property": "plasma frequency and Fermi velocity", "method": {"name": "r²SCAN", "program": "The DFT code and BoltzTraP2 26.3.1", "known_error": "In our tests on 28 metals, its plasma frequencies missed the measured ones by 13% in the median and were mostly too high, most of all in the magnets Fe and FeSn, at 1.7 and 2.6 times the measured."}, "notes": ["BoltzTraP2 interpolated the bands from 724 irreducible k-points. The sums over the Fermi surface are at 300 K, without spin–orbit coupling. The plasma frequency is Drude's, unscreened. All electrons are taken to have one mean free path λ, which isn't calculated. Correlations that make electrons heavier are left out.", "These are the figures of the magnetic order that is given, and can change much with that order.", "The remaining notes are on the crystal's structure and ground state.", "r²SCAN can give a metal moments that are too large, or that the real one lacks, and can choose the wrong order."], "caution": "Some of these results are doubtful; see the notes after them.", "structure": {"cell": {"a": 5.931, "c": 7.679}, "sites": [["Rb", "1a", 0, 0, 0], ["Rb", "2d", "1/3", "2/3", 0.3316], ["Na", "2d", "1/3", "2/3", 0.8101], ["Mg", "1b", 0, 0, 0.5], ["F", "3e", 0.5, 0, 0], ["F", "6i", 0.1551, 0.8449, 0.6497]], "relaxed_in": "r²SCAN", "starting_structure": "a calculated one from the Alexandria database"}, "values": {"plasma_frequency_eV": 0.81, "rms_fermi_velocity_1e5_m_per_s": 0.65, "resistivity_times_mean_free_path_1e-16_ohm_m2": 55.7, "lowest_plasma_frequency_eV": 0.15, "highest_plasma_frequency_eV": 0.99, "resistivity_times_mean_free_path_along_best_axis_1e-16_ohm_m2": 37.8, "resistivity_times_mean_free_path_along_worst_axis_1e-16_ohm_m2": null, "spin_polarisation_of_current_percent": -100}, "ground_state": {"method": "r²SCAN", "program": "dft", "energy_above_hull_meV_per_atom": 64, "magnetic_order": "ferromagnetic"}, "notes_on_the_results": {"notes": ["The plasma frequency is 0.99 eV in the ab plane and 0.15 along c, with a root mean square of 0.81.", "The resistivity times λ is 37.8 × 10⁻¹⁶ Ω m² in the ab plane and 1100 along c, with a harmonic mean of 55.7. A product of over 999 isn't given as a value, since it is only rough, and the k-mesh's noise can make it far too low.", "The mean plasma frequency is 0.00 eV for the majority spin and 0.81 eV for the minority spin, which add in squares. In these sums the two spins have 0.00 and 0.92 states per eV and atom. With one relaxation time, the current's spin polarisation is 100%, in favour of the minority spin.", "A plasma frequency under 0.2 eV may be mostly the k-mesh's noise.", "The remaining notes are on the crystal's structure and ground state.", "The ground state's Fermi level lies about 0.2 eV below a gap of about 7.8 eV, with 2 holes between them for every 15 atoms. The crystal's carriers and moments are those of holes in its anions' p bands. A functional without exact exchange spreads such holes too far, and so can a hybrid on the same symmetric structure. A real crystal would probably trap them, on single anions or in bonds between two, and not be a magnetic metal."]}, "run_times": {"this_property": ["r²SCAN single point with band energies, 7 runs (15 atoms, 486 k-points, spin-polarised): from 28 s (bands at 101 k-points) to 53 s (bands at 724 k-points) on 16 vCPUs (Intel Xeon), summing to 4.4 min.", "BoltzTraP2, band interpolation and Boltzmann transport, 4 runs (15 atoms, 17 bands): from 4 s (50 irreducible k-points) to 7 s (724 irreducible k-points) on 4 vCPUs (AMD EPYC), summing to 19 s.", "Together these used 71 vCPU-minutes."]}}